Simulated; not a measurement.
{"material": "P6₃/mmc PtSn(10-10) on Pm-3m Ba₃SnO(100)", "family": "joints between two conductors", "design": {"substrate": "Ba3SnO", "film": "PtSn", "fit": 1}, "method": "One abrupt interface between two stoichiometric slabs in vacuum, at 0 K, with the film strained to the substrate. Indices are on the axes of each space group's standard setting. Each crystal was relaxed beforehand in r²SCAN+rVV10 in VASP. The learned potential PET-MAD ranked its faces and endings, and with D3 chose the arrangement, and but for magnetic metals and some other magnets set the film's thinning and inner displacements and each slab's far face, which DFT holds as they are. r²SCAN+rVV10 in our DFT code (PAW, 480 eV, dipole correction) relaxed up to 6 Å on each side of the interface, and the same atoms of each slab alone, for up to three pairs of endings. The values are those of the pair with the highest work of separation less the cost of its two cuts, which is the potential's less what the bare slabs gain in DFT.", "check_against_measurements": {"summary": "The works were compared with published values for 30 pairs. The 6 pairs of solid elements, whose values rest on estimated surface energies, were 0.27 J/m² off (root mean square), but the 24 of a metal on a carbide, nitride or boride, mostly measured as liquid drops and then raised by 28% (the median by which the solid metals' calculated surface energies exceed their liquids' measured surface tensions), were 1.3 J/m² too high on average, and their differences hardly beat predicting none (1.15 against 1.26 J/m²). The work functions of 41 faces, nearly all of elements, were 0.31 eV off, and 0.11 eV too low on average. Works between other compounds, and the distance, are unchecked. About a fifth of the library was added after this comparison: most of its magnets, ordered alloys and semimetals, every crystal of over 24 atoms, and those with Pr, Nd or a noble gas.", "properties": {"work of separation": {"bar": "missed, with an error in a change of 1.18 J/m², against a bar of 0.45 and 1.44 for predicting no change", "least_change_taken_as_resolved": "1.45 J/m²"}, "contact potential": {"bar": "missed, with an error in a change of 0.41 eV, against a bar of 0.30 and 0.82 for predicting no change", "least_change_taken_as_resolved": "0.45 eV"}}}, "warnings": ["Nothing tests how far the two crystals would react in time, or whether this interface could be grown. Other faces, endings or oxygen contents can give very different values."], "caution": "Some of these results are doubtful; see the notes after them.", "substrate": {"formula": "Ba3SnO", "space_group": "Pm-3m", "lattice_lengths_A": [5.438, 5.438, 5.438], "face": "(100)", "cells_in_the_ending": 1, "outer_planes_before_relaxing": "BaSn, Ba₂O at 2.7 Å", "on_the_relaxed_bare_face": "each element's outermost atom lies at a depth of 0.0 Å for Ba, 0.5 Å for Sn and 2.8 Å for O", "bare_work_function_eV": 3.01}, "film": {"formula": "PtSn", "space_group": "P6_3/mmc", "lattice_lengths_A": [4.128, 4.128, 5.466], "face": "(10-10)", "cells_in_the_ending": 1, "outer_planes_before_relaxing": "Sn, Pt₂ at 1.2 Å, Sn at 2.4 Å", "on_the_relaxed_bare_face": "each element's outermost atom lies at a depth of 0.0 Å for Sn and 1.2 Å for Pt", "note": "The lattice lengths are the unstrained crystal's, and the bare levels the strained film's.", "bare_work_function_eV": 4.52}, "fit": "4 cells of PtSn(10-10) on 3 of Ba₃SnO(100), with [0001] along [010], in 88.7 Å² and 109 atoms; the film is strained by −0.5% and −1.2% in the plane and +1.2% along its normal", "values": {"work_of_separation_J_per_m2": 1.62, "shortest_distance_across_A": 2.8, "contact_potential_eV": 1.51}, "standard_errors": {"work_of_separation_J_per_m2": 0.02, "contact_potential_eV": 0.19, "shortest_distance_across_A": 0.28}, "definitions": {"work_of_separation_J_per_m2": "The energy to part the interface into two relaxed slabs, with the film still strained.", "shortest_distance_across_A": "The shortest distance between an atom of the substrate and one of the film.", "contact_potential_eV": "The film's work function less the substrate's, on the bare faces that join.", "standard_errors": "Rough allowances for tied endings, a field in a slab, charge in r²SCAN's bands or a semimetal's gap on the k-mesh. They aren't statistical, and leave out the method's own error."}, "search": ["the learned potential PET-MAD, with D3's dispersion, relaxed 32 placings of 2 pairs of endings, and has a work of separation of 1.68 J/m² for this one", "Ba₃SnO ends, before relaxing and in one cell of its face, in BaSn, Ba₂O at 2.7 Å", "PtSn ends, before relaxing and in one cell of its face, in Sn, Pt₂ at 1.2 Å, Sn at 2.4 Å"], "other_endings": ["in the same DFT with Ba₃SnO ending in Ba₂O, BaSn at 2.7 Å, which ranks 0.04 J/m² behind: contact potential +1.90 eV and work of separation 1.58 J/m², with a bare work function of 2.62 eV for Ba₃SnO and Sn–Ba nearest across (its joined cell's furthest atom, of Ba, moved 1.03 Å; less sure, for the start of a reaction or of mixing)", "another pair of endings ties with the first, in this ranking or in the potential's alone, so its values could have come first"], "bonding": "shortest distance across 2.80 Å (Sn–Sn, the film's atom first); contacts within 1.17 times their covalent radii and 0.7 Å of both atoms' shortest: Sn–Sn 4.5 per nm² at 2.80–3.06 Å, Pt–Ba 6.8 per nm² at 3.30–3.35 Å, Sn–Ba 4.5 per nm² at 3.48 Å", "structure": {"cell_A": [[5.438, 0.0, 0.0], [0.0, 16.313, 0.0], [0.0, 0.0, 43.2]], "symbols": "Ba Ba O Ba Sn Ba Ba O Ba Sn Ba Ba O Ba Sn Ba Ba O Ba Sn Ba Ba O Ba Sn Ba Ba O Ba Sn Ba Ba O Ba Sn Ba Ba O Ba Sn Ba Ba O Ba Sn Sn Pt Pt Sn Sn Pt Pt Sn Sn Pt Pt Sn Sn Pt Pt Sn Sn Pt Pt Sn Sn Pt Pt Sn Sn Pt Pt Sn Sn Pt Pt Sn Sn Pt Pt Sn Sn Pt Pt Sn Sn Pt Pt Sn Sn Pt Pt Sn Sn Pt Pt Sn Sn Pt Pt Sn Sn Pt Pt Sn Sn Pt Pt Sn", "substrate_atoms": 45, "positions_from_the_learned_potential_A": [[5.43, 2.72, 7.18], [2.71, 16.31, 7.18], [2.72, 2.72, 7.35], [2.71, 2.71, 9.91], [5.43, 16.31, 9.72], [0.0, 2.72, 12.64], [2.72, 0.0, 12.64], [2.72, 2.72, 12.64], [2.72, 2.72, 15.35], [0.0, 0.0, 15.35], [0.01, 2.7, 18.18], [2.72, 0.01, 18.17], [2.72, 2.7, 18.03], [2.73, 3.12, 21.31], [5.44, 0.01, 20.78], [5.43, 8.15, 7.18], [2.71, 5.43, 7.18], [2.72, 8.15, 7.35], [2.71, 8.15, 9.91], [5.43, 5.44, 9.72], [0.0, 8.16, 12.64], [2.72, 5.44, 12.64], [2.72, 8.16, 12.64], [2.72, 8.16, 15.35], [0.0, 5.44, 15.35], [0.01, 8.16, 17.99], [2.73, 5.46, 18.0], [2.72, 8.16, 17.92], [2.72, 8.16, 21.17], [0.01, 5.51, 20.32], [5.43, 13.59, 7.18], [2.71, 10.87, 7.18], [2.72, 13.59, 7.35], [2.71, 13.59, 9.91], [5.43, 10.87, 9.72], [0.0, 13.59, 12.64], [2.72, 10.88, 12.64], [2.72, 13.59, 12.64], [2.72, 13.59, 15.35], [0.0, 10.88, 15.35], [0.0, 13.63, 18.17], [2.73, 10.87, 18.0], [2.73, 13.62, 18.03], [2.72, 13.19, 21.31], [0.02, 10.81, 20.32], [2.72, 16.31, 36.02], [1.34, 2.04, 34.92], [4.1, 2.04, 34.92], [0.0, 4.08, 33.74], [2.72, 2.04, 32.59], [1.36, 0.0, 31.37], [4.08, 0.0, 31.37], [0.0, 2.04, 30.16], [2.72, 0.0, 29.0], [1.36, 2.05, 27.8], [4.08, 2.05, 27.8], [0.0, 4.09, 26.6], [2.72, 2.07, 25.44], [1.39, 16.31, 24.35], [4.05, 16.31, 24.35], [0.01, 1.93, 23.15], [2.72, 4.08, 36.02], [1.34, 6.11, 34.92], [4.1, 6.12, 34.92], [0.0, 8.15, 33.74], [2.72, 6.12, 32.59], [1.36, 4.08, 31.37], [4.08, 4.08, 31.37], [0.0, 6.12, 30.16], [2.72, 4.08, 29.0], [1.37, 6.12, 27.77], [4.08, 6.12, 27.77], [0.0, 8.16, 26.58], [2.72, 6.12, 25.36], [1.37, 4.06, 24.23], [4.08, 4.06, 24.23], [0.0, 6.09, 23.05], [2.72, 8.16, 36.02], [1.34, 10.19, 34.92], [4.1, 10.19, 34.92], [0.0, 12.23, 33.74], [2.72, 10.2, 32.59], [1.36, 8.16, 31.37], [4.08, 8.16, 31.37], [0.0, 10.2, 30.16], [2.72, 8.16, 29.0], [1.37, 10.19, 27.77], [4.08, 10.19, 27.77], [0.0, 12.23, 26.59], [2.72, 10.2, 25.36], [1.36, 8.16, 24.21], [4.08, 8.16, 24.21], [0.0, 10.23, 23.05], [2.72, 12.23, 36.02], [1.34, 14.27, 34.92], [4.1, 14.27, 34.92], [0.0, 16.31, 33.74], [2.72, 14.28, 32.59], [1.36, 12.24, 31.37], [4.08, 12.24, 31.37], [0.0, 14.28, 30.16], [2.72, 12.24, 29.0], [1.36, 14.26, 27.8], [4.08, 14.26, 27.8], [0.0, 0.0, 26.64], [2.72, 14.24, 25.44], [1.37, 12.25, 24.23], [4.08, 12.25, 24.24], [0.01, 14.38, 23.15]], "relaxed_positions_A": [[5.43, 2.72, 7.18], [2.71, 16.31, 7.18], [2.72, 2.72, 7.35], [2.71, 2.71, 9.91], [5.43, 16.31, 9.72], [0.0, 2.72, 12.64], [2.72, 0.0, 12.64], [2.72, 2.72, 12.64], [2.72, 2.72, 15.35], [0.0, 0.0, 15.35], [0.0, 2.69, 18.19], [2.72, 0.0, 18.19], [2.72, 2.7, 18.02], [2.72, 3.08, 21.32], [5.44, 0.0, 20.76], [5.43, 8.15, 7.18], [2.71, 5.43, 7.18], [2.72, 8.15, 7.35], [2.71, 8.15, 9.91], [5.43, 5.44, 9.72], [0.0, 8.16, 12.64], [2.72, 5.44, 12.64], [2.72, 8.16, 12.64], [2.72, 8.16, 15.35], [0.0, 5.44, 15.35], [0.0, 8.16, 18.0], [2.72, 5.45, 18.01], [2.72, 8.16, 17.92], [2.72, 8.16, 21.19], [0.0, 5.51, 20.32], [5.43, 13.59, 7.18], [2.71, 10.87, 7.18], [2.72, 13.59, 7.35], [2.71, 13.59, 9.91], [5.43, 10.87, 9.72], [0.0, 13.59, 12.64], [2.72, 10.88, 12.64], [2.72, 13.59, 12.64], [2.72, 13.59, 15.35], [0.0, 10.88, 15.35], [0.0, 13.63, 18.18], [2.72, 10.87, 18.01], [2.72, 13.62, 18.01], [2.72, 13.23, 21.32], [0.0, 10.81, 20.32], [2.73, 16.31, 36.04], [1.34, 2.03, 34.93], [4.1, 2.04, 34.93], [0.01, 4.08, 33.75], [2.72, 2.04, 32.6], [1.36, -0.0, 31.38], [4.08, -0.0, 31.38], [0.0, 2.04, 30.17], [2.72, 0.0, 29.01], [1.36, 2.06, 27.79], [4.08, 2.06, 27.79], [0.0, 4.09, 26.6], [2.72, 2.07, 25.42], [1.39, 16.31, 24.36], [4.05, 16.31, 24.36], [0.0, 1.92, 23.15], [2.73, 4.08, 36.04], [1.34, 6.11, 34.93], [4.1, 6.11, 34.93], [0.01, 8.15, 33.75], [2.72, 6.12, 32.6], [1.36, 4.08, 31.38], [4.08, 4.08, 31.38], [0.0, 6.12, 30.17], [2.72, 4.08, 29.01], [1.37, 6.12, 27.77], [4.07, 6.12, 27.77], [0.0, 8.16, 26.59], [2.72, 6.11, 25.34], [1.36, 4.06, 24.23], [4.08, 4.06, 24.23], [0.0, 6.08, 23.06], [2.73, 8.15, 36.04], [1.34, 10.19, 34.93], [4.1, 10.19, 34.93], [0.01, 12.23, 33.75], [2.72, 10.2, 32.6], [1.36, 8.16, 31.38], [4.08, 8.16, 31.38], [0.0, 10.2, 30.17], [2.72, 8.16, 29.01], [1.37, 10.19, 27.77], [4.07, 10.19, 27.77], [0.0, 12.22, 26.6], [2.72, 10.21, 25.34], [1.36, 8.16, 24.2], [4.08, 8.16, 24.2], [0.0, 10.24, 23.06], [2.73, 12.23, 36.04], [1.34, 14.27, 34.93], [4.1, 14.27, 34.93], [0.01, 16.31, 33.75], [2.72, 14.27, 32.6], [1.36, 12.23, 31.38], [4.08, 12.23, 31.38], [0.0, 14.28, 30.17], [2.72, 12.24, 29.01], [1.36, 14.26, 27.79], [4.08, 14.26, 27.79], [0.0, 0.0, 26.65], [2.72, 14.24, 25.42], [1.36, 12.26, 24.23], [4.08, 12.26, 24.23], [0.0, 14.4, 23.15]], "largest_force_eV_per_A": 0.026}, "notes_on_the_results": {"warnings": ["Ba₃SnO has few states at its Fermi level, which its faces, strain or doping can therefore move, and it's calculated without spin–orbit coupling."]}, "run_times": ["structure search with the learned potential PET-MAD and D3 (109 atoms): 165 s on 16 vCPUs (AMD EPYC).", "r²SCAN+rVV10 relaxation of a slab in our DFT code, 3 runs (45 to 109 atoms): 258 to 2,826 s each on 16 vCPUs (AMD EPYC, Intel Xeon).", "r²SCAN+rVV10 single point of a slab in our DFT code (109 atoms): 2,107 s on 60 vCPUs (AMD EPYC).", "r²SCAN+rVV10 single point of a slab in our DFT code, 2 runs (45 atoms): 531 to 565 s each on 16 vCPUs (AMD EPYC).", "r²SCAN+rVV10 relaxation of a slab in our DFT code, 2 runs (64 to 109 atoms): 74 to 468 s each on 16 vCPUs (AMD EPYC).", "r²SCAN+rVV10 single point of a slab in our DFT code (64 atoms): 148 s on 16 vCPUs (AMD EPYC).", "r²SCAN+rVV10 single point of a slab in our DFT code (109 atoms): 626 s on 60 vCPUs (Intel Xeon)."]}